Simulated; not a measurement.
{"series": "WOF4* → WOF3* + F*, on the clean faces of conductors", "what_changes": "the face", "about": "These values are gathered from the members' own records, and the series may have further members that aren't given here. A pair of members is compared in the methods that have both. The methods disagree on it if two put it in opposite orders, each by more than any stated margin, and it's otherwise too close to tell if one is within that margin. Signs are counted likewise. A percentage is null where the mean size is within the margin. Agreement between methods doesn't show that they're right.", "quantities": [{"quantity": "the reaction's energy, in eV", "methods_and_checks": ["Plane-wave PAW DFT. rev-vdW-DF2 made the structures and vibrations, from starts that learned potentials proposed, and r²SCAN+rVV10, optB88-vdW and RPBE are single points on those structures. optB88-vdW is close kin to rev-vdW-DF2, so their agreement shows little, and RPBE has no dispersion, so it binds large fragments too weakly. A star marks what is adsorbed. Each fragment is alone in its cell on a clean face, where a film that grows is crowded and rough. Energies are electronic, with no zero-point energy unless they say so. Against 9 binding energies of H, O and small molecules on Ru, Rh and Ir, derived from measurements, the mean absolute error was 0.33 eV (29% of the mean size) in rev-vdW-DF2, 0.49 (43%) in r²SCAN+rVV10, 0.33 (29%) in optB88-vdW and 0.29 (25%) in RPBE. In rev-vdW-DF2, all of them were too strong. RPBE's error is mostly that of NH₃ and two alkanes, which it binds too weakly or not at all. In rev-vdW-DF2, 7 differences between them of over 0.2 eV (0.61 on average) were 25% off, and 100% had the right sign. So rev-vdW-DF2 missed our pass mark (0.2 eV and 25%, with differences under 50% off and 85% right in sign). Trends between faces are barely tested. No measured case had a halogen, a precursor or a large ligand, or was on Mo or a compound. In all 26 whole reactions that were checked against tabulated enthalpies (of metal halides, carbonyls and RuO₄), all four methods put the way from the gaseous precursor to the film too far uphill, by a mean 1.6 to 1.9 eV a molecule (47% to 57% of the mean size). Their spread doesn't show this error, and how it's shared among the steps is unknown."], "members": [{"member": "W(110)", "rev-vdW-DF2": -0.76, "r²SCAN+rVV10": -0.8, "optB88-vdW": -0.76, "RPBE": -0.79}, {"member": "tetragonal WSi₂(112)", "note": "WOF4* is taken as it lands from the gas, with no full bond from its W to the slab. A form with one may be much lower, and may be the one in which it lands on another face. ", "rev-vdW-DF2": -2.41, "r²SCAN+rVV10": -2.79, "optB88-vdW": -2.33, "RPBE": -1.87}], "agreement": {"margin": 0.05, "all methods but RPBE": {"on_each_member's_sign": {"agree": 2, "disagree": 0}, "on_each_pair's_order": {"agree": 1, "disagree": 0}}, "all methods": {"on_each_member's_sign": {"agree": 2, "disagree": 0}, "on_each_pair's_order": {"agree": 1, "disagree": 0}}, "r²SCAN+rVV10 against rev-vdW-DF2": {"on_each_member's_sign": {"agree": 2, "disagree": 0}, "on_each_pair's_order": {"agree": 1, "disagree": 0}, "mean_difference": -0.21, "mean_absolute_difference_as_percent_of_the_mean_size": 13.2, "mean_absolute_difference_in_changes_between_members_as_percent_of_their_mean_size": 20.6}, "optB88-vdW against rev-vdW-DF2": {"on_each_member's_sign": {"agree": 2, "disagree": 0}, "on_each_pair's_order": {"agree": 1, "disagree": 0}, "mean_difference": 0.04, "mean_absolute_difference_as_percent_of_the_mean_size": 2.5, "mean_absolute_difference_in_changes_between_members_as_percent_of_their_mean_size": 4.8}, "RPBE against rev-vdW-DF2": {"on_each_member's_sign": {"agree": 2, "disagree": 0}, "on_each_pair's_order": {"agree": 1, "disagree": 0}, "mean_difference": 0.255, "mean_absolute_difference_as_percent_of_the_mean_size": 18.0, "mean_absolute_difference_in_changes_between_members_as_percent_of_their_mean_size": 34.5}}}, {"quantity": "the barrier, as the rise from the reactants to the highest of them, the top and the products, in eV", "methods_and_checks": ["Plane-wave PAW DFT. rev-vdW-DF2 made the structures and vibrations, from starts that learned potentials proposed, and r²SCAN+rVV10, optB88-vdW and RPBE are single points on those structures. optB88-vdW is close kin to rev-vdW-DF2, so their agreement shows little, and RPBE has no dispersion, so it binds large fragments too weakly. A star marks what is adsorbed. Each fragment is alone in its cell on a clean face, where a film that grows is crowded and rough. Energies are electronic, with no zero-point energy unless they say so. Against 15 barriers of small molecules on Ru, Rh, Ir and NiAl, derived from measurements (three are those of functionals that match molecular beams, one of them RPBE), the mean absolute error was 0.41 eV (46% of the mean size) in rev-vdW-DF2, 0.50 (55%) in r²SCAN+rVV10, 0.35 (39%) in optB88-vdW and 0.16 (18%) in RPBE. On average rev-vdW-DF2 put the 7 from the gas 0.56 eV (77%) too low, the 5 splittings on the surface 0.29 eV (31%) too low and the 3 recombinations 0.28 eV (22%) too high. In rev-vdW-DF2, 29 differences between them of over 0.2 eV (0.87 on average) were 58% off, and 86% had the right sign. So rev-vdW-DF2 missed our pass mark (0.2 eV and 25%, with differences under 50% off and 85% right in sign). RPBE met it. Trends between faces are barely tested. No measured case had a halogen, a precursor or a large ligand, or was on Mo or a silicide. In all 26 whole reactions that were checked against tabulated enthalpies (of metal halides, carbonyls and RuO₄), all four methods put the way from the gaseous precursor to the film too far uphill, by a mean 1.6 to 1.9 eV a molecule (47% to 57% of the mean size). Their spread doesn't show this error, and how it's shared among the steps is unknown."], "members": [{"member": "W(110)", "rev-vdW-DF2": 0.15, "r²SCAN+rVV10": 0.19, "optB88-vdW": 0.14, "RPBE": 0.07}, {"member": "tetragonal WSi₂(112)", "note": "The saddle's mode hardly changes the reacting W–F distance, so it's mainly another motion, such as a turn, a slide or an approach to the slab. WOF4* is taken as it lands from the gas, with no full bond from its W to the slab. A form with one may be much lower, and may be the one in which it lands on another face. ", "rev-vdW-DF2": 0.03, "r²SCAN+rVV10": 0.0, "optB88-vdW": 0.07, "RPBE": 0.45}], "agreement": {"margin": 0.05, "all methods but RPBE": {"on_each_member's_sign": {"agree": 1, "disagree": 0, "too_close_to_tell": 1}, "on_each_pair's_order": {"agree": 1, "disagree": 0}}, "all methods": {"on_each_member's_sign": {"agree": 1, "disagree": 0, "too_close_to_tell": 1}, "on_each_pair's_order": {"agree": 0, "disagree": 1}}, "r²SCAN+rVV10 against rev-vdW-DF2": {"on_each_member's_sign": {"agree": 1, "disagree": 0, "too_close_to_tell": 1}, "on_each_pair's_order": {"agree": 1, "disagree": 0}, "mean_difference": 0.005, "mean_absolute_difference_as_percent_of_the_mean_size": 38.9, "mean_absolute_difference_in_changes_between_members_as_percent_of_their_mean_size": 58.3}, "optB88-vdW against rev-vdW-DF2": {"on_each_member's_sign": {"agree": 1, "disagree": 0, "too_close_to_tell": 1}, "on_each_pair's_order": {"agree": 1, "disagree": 0}, "mean_difference": 0.015, "mean_absolute_difference_as_percent_of_the_mean_size": 27.8, "mean_absolute_difference_in_changes_between_members_as_percent_of_their_mean_size": 41.7}, "RPBE against rev-vdW-DF2": {"on_each_member's_sign": {"agree": 1, "disagree": 0, "too_close_to_tell": 1}, "on_each_pair's_order": {"agree": 0, "disagree": 1}, "mean_difference": 0.17, "mean_absolute_difference_as_percent_of_the_mean_size": 277.8, "mean_absolute_difference_in_changes_between_members_as_percent_of_their_mean_size": 416.7}}}]}